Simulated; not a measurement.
{"formula": "ScMg0.233Al0.767", "space_group": "Pm-3m", "property": "random alloy", "of": {"alloy": "ScMg1-xAlx", "x": 0.767}, "method": {"name": "r²SCAN on a special quasirandom cell of 60 atoms, at 0 K and without the entropy of mixing", "program": "The DFT code, and icet 4.0 for the arrangement", "known_error": "We have no test on such alloys, and in our tests on eight alloys of two metals, the mixing energy missed the measured or fitted one by 17 meV per atom on average, and by 48 in Cu–Au."}, "notes": ["The cell's spins were started in the antiferromagnetic order that was found for ScMg. No other start was tried, so a lower state may exist, and a real alloy's spins may be disordered. The mixing energy is taken from each end member's own lowest state, which for ScAl has no moments.", "The distances are means over each shared site's 8 nearest atoms.", "The formation energy is relative to hcp Sc (ferromagnetic in r²SCAN, unlike the real metal; the moments lower that metal by about 40 meV per Sc atom), fcc Al and hcp Mg."], "values": {"mixing_energy_meV_per_atom": -21.1, "interaction_parameter_eV_per_shared_site": -0.236, "formation_energy_eV_per_atom": -0.392, "net_spin_moment_μB_per_atom": 0.0, "density_g_per_cm3": 2.97, "volume_Å3_per_atom": 19.96, "volume_above_vegards_law_percent": -0.5, "mean_nearest_neighbour_distances_Å": {"Sc–Mg": 3.0, "Sc–Al": 2.95}}, "structure": {"cell": {"a": 3.418}, "sites": [["Sc", "1a", 0, 0, 0], [{"Mg": 0.233, "Al": 0.767}, "1b", 0.5, 0.5, 0.5]], "relaxed_in": "r²SCAN", "starting_structure": "one between the relaxed ScMg and ScAl, both begun in the structure of ScMg, which is a calculated one from the Materials Project"}, "ground_state": {"method": "r²SCAN", "program": "dft", "energy_above_hull_meV_per_atom": 10}, "notes_on_the_results": {"notes": ["Among measured and predicted phases the hull is of Sc6MgAl5 (Cmmm) and Sc3MgAl2 (P-3m1), and lies 31 meV per atom below the end members in this structure, from which the mixing energy is taken.", "The mixing energy takes the end members on the cell's own k-points, and would be −21.0 meV per atom with them on their usual meshes. In our tests on small cells of metals, the k-points left errors of up to 4 meV per atom in the mixing energy.", "The cell ended with next to no moment.", "The structure is the supercell's average, in ScMg's symmetry, and the atoms lie up to 0.11 Å from its sites. A learned potential took the relaxation's first steps, and DFT finished it."]}, "run_times": {"this_property": ["r²SCAN single point, 7 runs: from 2 s (2 atoms, 1,458 k-points, light settings) to 12 s (2 atoms, 1,458 k-points, spin-polarised, light settings) on 4 vCPUs (AMD EPYC), summing to 46 s.", "r²SCAN relaxation, 2 runs (2 atoms): 3 s (2,048 k-points, 4 steps) and 9 s (5,488 k-points, 3 steps) on 4 vCPUs.", "r²SCAN relaxation, 2 runs: 5 s (2 atoms, 4,394 k-points, 4 steps) and 18 s (4 atoms, 2,744 k-points, spin-polarised, 5 steps) on 16 vCPUs (Intel Xeon).", "r²SCAN single point with band energies (4 atoms, 2,744 k-points, bands at 234 k-points, spin-polarised): 84 s on 4 vCPUs (AMD EPYC 7R43).", "The learned potential PET-MAD, first guess at the structure, which DFT may not use (2 atoms): 17 s on 4 vCPUs (AMD EPYC).", "r²SCAN single point, 9 runs: from 4 s (2 atoms, 2,048 k-points, spin-polarised, light settings) to 24 s (2 atoms, 2,880 k-points) on 4 vCPUs, summing to 91 s.", "r²SCAN single point, 2 runs: 35 s (4 atoms, 1,440 k-points, spin-polarised) and 2.6 min (60 atoms, 96 k-points) on 16 vCPUs.", "r²SCAN relaxation, 3 runs (2 atoms, 4 steps): from 6 s (2,916 k-points, spin-polarised) to 16 s (5,488 k-points) on 4 vCPUs (Intel Xeon), summing to 33 s.", "r²SCAN relaxation, 2 runs (60 atoms, 36 k-points, spin-polarised, 4 steps): 4.8 to 5.2 min each on 16 vCPUs (Intel Xeon).", "r²SCAN single point with band energies (2 atoms, 1,024 k-points, bands at 190 k-points): 6 s on 4 vCPUs (Intel Xeon).", "The learned potential PET-OMat, relaxations of the shaken end members, with the choice of their supercell (60 atoms): 20 s on 4 vCPUs (AMD EPYC).", "icet and the learned potential PET-OMat, search for a special quasirandom structure, and its relaxation to start DFT from (60 atoms): 27 s on 4 vCPUs (AMD EPYC).", "Together these used 4.0 vCPU-hours.", "Its runs, timed or not, include those on its pure end members."]}}